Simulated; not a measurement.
{"formula": "MnCrVO4", "space_group": "Imma", "property": "infrared spectrum", "method": {"name": "r²SCAN+U (U = 1.7 eV on Mn, 1 eV on Cr and 1 eV on V), from the harmonic vibrations at Γ and the Born charges, with those charges from Berry phases, and with the electronic permittivity in HSE06", "program": "dft", "known_error": "In our tests of r²SCAN on 200 measured infrared and Raman lines of 41 crystals, half of the frequencies were within 1.6% and nine in ten within 7%, soft ones worst, but no intensity was compared with a measurement; none of those tests was on a magnet."}, "notes": ["In our tests HSE06's electronic permittivity was 5% below the measured one in MnO, and 7 to 25% below PBEsol+U's in four oxides.", "By symmetry, the optical modes are 5Ag + 2B1g + 4B2g + 4B3g, seen in Raman spectra alone; 8B1u + 6B2u + 6B3u, seen in infrared spectra alone; and 4Au, seen in neither.", "Only a few kinds of bond are examined in naming a mode's motion, so it may also stretch others.", "The magnetic order has less symmetry than the atoms, and the modes are averaged over its domains, so any splitting that it causes is left out.", "The lines are at their harmonic, transverse frequencies, and a negative one is imaginary. Stability away from Γ wasn't calculated. Intensities are areas, averaged over directions and for a mole of the formula as it's written. A relative one has the largest as 100, and is null where symmetry forbids the line. Brackets give the direction of the field that is absorbed. Only the main shares of the kinetic energy are given.", "The remaining notes are on the crystal's structure and ground state.", "In our tests on oxides, the gap in r²SCAN with a U missed measured ones by 0.5 eV on average, and was about as often too wide as too narrow.", "r²SCAN+U can choose the wrong magnetic order, or give one to a crystal that really has none."], "caution": "Some of these results are doubtful; see the notes after them.", "structure": {"cell": {"a": 5.98, "b": 6.005, "c": 8.527}, "sites": [["Mn", "4e", 0, 0.25, 0.6256], ["Cr", "4a", 0, 0, 0], ["V", "4c", 0.25, 0.25, 0.25], ["O", "8h", 0, 0.0254, 0.235], ["O", "8i", 0.2211, 0.25, 0.0106]], "relaxed_in": "r²SCAN+U (U = 1.7 eV on Mn, 1 eV on Cr and 1 eV on V)", "starting_structure": "a guess, made by putting other elements into another crystal's structure, and relaxing or resizing it with learned potentials"}, "values": {"infrared_active_lines": 20, "strongest_line_cm-1": null, "as_calculated_for_the_unstable_structure": {"strongest_line_cm-1": 449, "its_intensity_km_per_mol": 1139, "total_intensity_km_per_mol": 4889, "highest_polar_longitudinal_frequency_cm-1": 699, "lines": [{"frequency_cm-1": -513, "symmetry": "B2g", "relative_intensity": null, "raman_active": true, "kinetic_energy": "O 99%", "motion": "stretches V–O"}, {"frequency_cm-1": 180, "symmetry": "B3u (∥ a)", "relative_intensity": 2, "raman_active": false, "kinetic_energy": "Mn 51%, V 33%, O 16%"}, {"frequency_cm-1": 180, "symmetry": "B2u (∥ b)", "relative_intensity": 3, "raman_active": false, "kinetic_energy": "Mn 49%, Cr 33%, O 17%"}, {"frequency_cm-1": 183, "symmetry": "Au", "relative_intensity": null, "raman_active": false, "kinetic_energy": "V 55%, Cr 25%, O 20%"}, {"frequency_cm-1": 190, "symmetry": "Ag", "relative_intensity": null, "raman_active": true, "kinetic_energy": "Mn 93%"}, {"frequency_cm-1": 190, "symmetry": "B2g", "relative_intensity": null, "raman_active": true, "kinetic_energy": "Mn 92%"}, {"frequency_cm-1": 191, "symmetry": "B3g", "relative_intensity": null, "raman_active": true, "kinetic_energy": "Mn 93%"}, {"frequency_cm-1": 191, "symmetry": "B1u (∥ c)", "relative_intensity": 2, "raman_active": false, "kinetic_energy": "Mn 56%, V 17%"}, {"frequency_cm-1": 192, "symmetry": "B3u (∥ a)", "relative_intensity": 0, "raman_active": false, "kinetic_energy": "V 60%, O 21%, Cr 19%"}, {"frequency_cm-1": 194, "symmetry": "B2u (∥ b)", "relative_intensity": 0, "raman_active": false, "kinetic_energy": "Cr 54%, O 22%, V 21%"}, {"frequency_cm-1": 278, "symmetry": "Au", "relative_intensity": null, "raman_active": false, "kinetic_energy": "Cr 58%, V 37%"}, {"frequency_cm-1": 290, "symmetry": "B1u (∥ c)", "relative_intensity": 0, "raman_active": false, "kinetic_energy": "V 61%, Cr 36%"}, {"frequency_cm-1": 353, "symmetry": "B3u (∥ a)", "relative_intensity": 20, "raman_active": false, "kinetic_energy": "V 42%, Cr 27%, Mn 21%"}, {"frequency_cm-1": 355, "symmetry": "B2u (∥ b)", "relative_intensity": 8, "raman_active": false, "kinetic_energy": "Cr 39%, V 28%, Mn 22%"}, {"frequency_cm-1": 358, "symmetry": "B1g", "relative_intensity": null, "raman_active": true, "kinetic_energy": "O 100%", "motion": "stretches V–O"}, {"frequency_cm-1": 372, "symmetry": "B1u (∥ c)", "relative_intensity": 15, "raman_active": false, "kinetic_energy": "V 41%, Cr 34%, Mn 15%"}, {"frequency_cm-1": 388, "symmetry": "B3g", "relative_intensity": null, "raman_active": true, "kinetic_energy": "O 100%"}, {"frequency_cm-1": 391, "symmetry": "Ag", "relative_intensity": null, "raman_active": true, "kinetic_energy": "O 99%", "motion": "stretches V–O"}, {"frequency_cm-1": 403, "symmetry": "B3u (∥ a)", "relative_intensity": 20, "raman_active": false, "kinetic_energy": "O 77%, V 22%", "motion": "stretches V–O"}, {"frequency_cm-1": 423, "symmetry": "Au", "relative_intensity": null, "raman_active": false, "kinetic_energy": "O 77%, Cr 16%", "motion": "stretches Cr–O and V–O"}, {"frequency_cm-1": 428, "symmetry": "B2u (∥ b)", "relative_intensity": 0, "raman_active": false, "kinetic_energy": "O 77%", "motion": "stretches Cr–O"}, {"frequency_cm-1": 428, "symmetry": "B1g", "relative_intensity": null, "raman_active": true, "kinetic_energy": "O 100%", "motion": "stretches Cr–O"}, {"frequency_cm-1": 437, "symmetry": "B3u (∥ a)", "relative_intensity": 74, "raman_active": false, "kinetic_energy": "O 69%, Cr 17%", "motion": "stretches V–O"}, {"frequency_cm-1": 440, "symmetry": "B1u (∥ c)", "relative_intensity": 0, "raman_active": false, "kinetic_energy": "Cr 57%, V 34%"}, {"frequency_cm-1": 449, "symmetry": "B2u (∥ b)", "relative_intensity": 100, "raman_active": false, "kinetic_energy": "O 66%, Cr 28%", "motion": "stretches Cr–O"}, {"frequency_cm-1": 456, "symmetry": "B1u (∥ c)", "relative_intensity": 71, "raman_active": false, "kinetic_energy": "O 72%, Cr 15%", "motion": "stretches V–O and Cr–O"}, {"frequency_cm-1": 459, "symmetry": "Au", "relative_intensity": null, "raman_active": false, "kinetic_energy": "O 97%", "motion": "stretches Cr–O and V–O"}, {"frequency_cm-1": 463, "symmetry": "B1u (∥ c)", "relative_intensity": 14, "raman_active": false, "kinetic_energy": "O 90%", "motion": "stretches Cr–O"}, {"frequency_cm-1": 483, "symmetry": "B2g", "relative_intensity": null, "raman_active": true, "kinetic_energy": "O 95%"}, {"frequency_cm-1": 484, "symmetry": "B3g", "relative_intensity": null, "raman_active": true, "kinetic_energy": "O 95%"}, {"frequency_cm-1": 484, "symmetry": "Ag", "relative_intensity": null, "raman_active": true, "kinetic_energy": "O 96%", "motion": "stretches Cr–O"}, {"frequency_cm-1": 567, "symmetry": "B2g", "relative_intensity": null, "raman_active": true, "kinetic_energy": "O 98%", "motion": "stretches V–O"}, {"frequency_cm-1": 575, "symmetry": "B3g", "relative_intensity": null, "raman_active": true, "kinetic_energy": "O 98%", "motion": "stretches Cr–O"}, {"frequency_cm-1": 576, "symmetry": "B3u (∥ a)", "relative_intensity": 37, "raman_active": false, "kinetic_energy": "O 78%", "motion": "stretches Cr–O"}, {"frequency_cm-1": 580, "symmetry": "B2u (∥ b)", "relative_intensity": 33, "raman_active": false, "kinetic_energy": "O 78%", "motion": "stretches V–O and Cr–O"}, {"frequency_cm-1": 590, "symmetry": "B1u (∥ c)", "relative_intensity": 28, "raman_active": false, "kinetic_energy": "O 81%"}, {"frequency_cm-1": 592, "symmetry": "Ag", "relative_intensity": null, "raman_active": true, "kinetic_energy": "O 98%"}, {"frequency_cm-1": 627, "symmetry": "B1u (∥ c)", "relative_intensity": 0, "raman_active": false, "kinetic_energy": "O 95%"}, {"frequency_cm-1": 669, "symmetry": "Ag", "relative_intensity": null, "raman_active": true, "kinetic_energy": "O 100%"}]}}, "ground_state": {"method": "r²SCAN+U", "program": "dft", "energy_above_hull_meV_per_atom": 5, "magnetic_order": "ferrimagnetic", "kind_of_order_is_decided_in_this_method": false}, "notes_on_the_results": {"notes": ["No line or strength counts as a value, since the structure is unstable.", "The Born charges, as means over directions and each element's atoms, are 2.32 for Mn, 3.02 for Cr, 3.25 for V and −2.15 for O. A line's dipole needn't follow from the mean Born charges, since their principal values run from 2.35 to 4.33 for Cr and from 2.44 to 4.62 for V.", "An imaginary frequency means that in r²SCAN+U the crystal would distort along that vibration. Moving the atoms along the vibration at 513i cm⁻¹ would lower the space group to C2/m.", "The remaining notes are on the crystal's structure and ground state.", "The magnetic order is undecided, since the lowest states are too close to rank with confidence."]}, "run_times": {"this_property": ["r²SCAN+U finite-difference Γ-point phonons with their ground state (14 atoms, 144 k-points, spin-polarised): 19 min on 16 vCPUs (AMD EPYC).", "r²SCAN+U single point with Berry-phase polarisation, 51 runs (14 atoms, 294 k-points, spin-polarised): 25 s to 2.3 min each on 16 vCPUs, summing to 52 min.", "HSE06 single point (14 atoms, 60 k-points, spin-polarised): 5.0 min on 16 vCPUs (AMD EPYC).", "HSE06 DFPT permittivity and Born charges with their ground state (14 atoms, 60 k-points, further k-points of its own for the field's response, spin-polarised): 4.6 min on 32 vCPUs (AMD EPYC).", "Together these used 23 vCPU-hours."]}}